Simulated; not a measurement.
{"film": "amorphous SnO₂", "guest": "Tl", "charge": "+3", "method": "Plane-wave PAW DFT in our DFT code, at Γ, in fixed periodic cells with one added atom of the guest. Many starts were proposed by a learned potential, and r²SCAN found every structure here, with a cutoff of 330 eV, coarse grids and a held total spin. Energies are single points at those structures, with a free spin and the program's search for lower electronic states, in r²SCAN, r²SCAN+rVV10 and PBEsol at 570 eV, and in HSE06 and DD-PBE0 at 510 eV. (The cutoffs are smooth, and the program's warnings quote their upper ends, 10% higher.) Another method may prefer another site, spin or path than r²SCAN's. DD-PBE0 is PBE0 with 1/ε∞ of exact exchange, here 0.23. A full shell with a wide gap was tested for a magnetic state only in r²SCAN. There is no spin–orbit coupling, and no thermal or zero-point term. A cell's highest filled and lowest empty Kohn–Sham levels are given where they lie at the guest, shifted for its images, which can put them outside the gap.", "cells": "The film is modelled by 6 periodic cells, with no surface, which were chosen from 8 for a low energy and a wide gap. First the learned potential PET-MAD-S 1.6 quenched them from the melt at a median rate of about 60 K/ps, with springs to keep hot anions from pairing. r²SCAN, in an earlier build of our DFT code, then aged each by keeping whichever of over 100 local disturbances lowered it, and r²SCAN+rVV10 relaxed it to zero stress. This record uses 2 of them.", "check_against_measurements": "This film and charge haven't been checked. In the method's main check, which it missed, singly charged ions' barriers in SiO₂ and As₂Se₃ were about a quarter too low. Six looser comparisons were from 56% too low to 31% too high, and four disputed or doubtful measurements were missed by factors of 2 to 9.", "known_errors": "Cells' barriers scatter by a median 21% of their mean. A missed chain leaves a barrier too high, and a missed site too low. Searched twice as hard from another seed, 11 barriers under 2.8 eV moved by a mean of 7% (37% at worst). Higher ones are usually too high: 11 moved by a mean of 12% (39% at worst), mostly downwards. The RPA, at r²SCAN's structures, differed from 113 full shells' barriers by a mean of 4%, and VASP's r²SCAN from 14 barriers by 1%. In cells four times as large, 9 barriers at charge +1 moved by a mean of 1.4%, and 3 other saddles weren't found again. Real films have rarer and deeper traps, and other defects, than a few small cells do.", "film_alone": {"atoms_in_a_cell": {"O": 70, "Sn": 35}, "density_g_per_cm3": 6.86, "r²SCAN_permittivity_at_Γ_as_a_median_of_three_cells": {"static": 14.66, "optical": 4.26}, "gap_at_Γ_eV": {"r²SCAN": 1.22, "r²SCAN+rVV10": 1.19, "PBEsol": 0.62, "HSE06": 2.26, "DD-PBE0": 2.8}}, "definitions": "A cell's barrier is the highest top on the lowest chain of hops found that takes the guest from its lowest site to a site at least 10 Å away, and counts from the lowest site. The search, in r²SCAN, pulled the guest from the low sites in many directions, ran elastic bands between some of them, converged the saddles that mattered, and relaxed to both sides of each. The other methods were run only at the first site and r²SCAN's one or two highest tops, so they can miss their own highest. It's that atom's own barrier, with no field and no other defect. The charge is the whole cell's, and the barrier has no correction for its images. The film's strain energy is that of its atoms as they stand, with the guest taken away, over the untouched film. Its lasting change compares the last site with the first, each emptied and relaxed. Two of the film's atoms count as bonded up to 0.33 Å over their covalent radii's sum, unless both are Si, Ge, B or P and they share two or more N, O or C neighbours. A bond is listed as broken or made only if their distance also changes by over 0.5 Å, and a metal's contacts with metals, Si or Ge aren't listed.", "this_charge's_mean_energy_over_the_stablest_at_mid-gap_eV": {"r²SCAN": 0.0, "HSE06": 0.0}, "methods_spread_percent_of_r²SCAN's": 6, "methods_agree_on_the_cells'_order": true, "by_cell": {"cell 1": {"search": "5 paths that a learned potential proposed, 244 pulls and 7 bands met 126 sites and 24 converged saddles, in 10,731 force calls, of which the last 5,134 gained little or nothing.", "r²SCAN": {"lowest_site": {"film's_bonds_changed": {"broken": {"Sn–O": 17}, "made": {"Sn–O": 17}}, "neighbours_Å": "O 2.07, O 2.21, O 2.24, O 2.28, O 2.54", "guest's_Bader_charge_e": 1.62, "cell's_moment_μB": 0, "film's_strain_energy_eV": 3.49}, "highest_top": {"distance_from_the_lowest_site_Å": 2.2, "film's_bonds_changed_since_then": {"broken": {"Sn–O": 16}, "made": {"Sn–O": 12}}, "neighbours_Å": "O 1.97, O 2.01, O 2.23, O 2.35, O 2.49, O 2.64", "guest's_Bader_charge_e": 1.65, "cell's_moment_μB": 0, "film's_strain_energy_eV": 5.96}, "hops": [{"top_eV": 2.33, "top_is": "the highest point of a pull or a band, as no saddle converged", "neighbours_at_the_top_Å": "O 2.10, O 2.17, O 2.20, O 2.38, O 2.45", "next_site_eV": 0.31, "neighbours_there_Å": "O 2.09, O 2.21, O 2.24, O 2.32, O 2.46", "guest_moves_Å": 0.1, "film's_largest_move_Å": 1.1, "lesser_sites_passed": 3}, {"top_eV": 4.27, "neighbours_at_the_top_Å": "O 1.97, O 2.01, O 2.23, O 2.35, O 2.49, O 2.64", "next_site_eV": 1.56, "neighbours_there_Å": "O 2.11, O 2.15, O 2.17, O 2.19", "guest_moves_Å": 1.7, "film's_largest_move_Å": 2.2, "lesser_sites_passed": 3}, {"top_eV": 4.23, "next_site_eV": 1.78, "neighbours_there_Å": "O 2.14, O 2.23, O 2.28, O 2.30, O 2.43, O 2.43, O 2.47", "guest_moves_Å": 1.0, "film's_largest_move_Å": 4.5, "lesser_sites_passed": 4}, {"top_eV": 3.35, "next_site_eV": 1.49, "neighbours_there_Å": "O 2.13, O 2.15, O 2.15, O 2.19, O 2.37", "guest_moves_Å": 6.5, "film's_largest_move_Å": 3.0, "lesser_sites_passed": 7}, {"top_eV": 3.01, "neighbours_at_the_top_Å": "O 2.01, O 2.07, O 2.18, O 2.56", "next_site_eV": 1.22, "neighbours_there_Å": "O 2.05, O 2.20, O 2.23, O 2.33, O 2.40, O 2.42", "guest_moves_Å": 3.2, "film's_largest_move_Å": 1.1}, {"top_eV": 3.53, "next_site_eV": 2.61, "neighbours_there_Å": "O 2.15, O 2.16, O 2.21, O 2.21, O 2.42, O 2.57, O 2.69", "guest_moves_Å": 3.7, "film's_largest_move_Å": 0.8}], "film's_bonds_changed_at_the_end": {"broken": {"Sn–O": 20}, "made": {"Sn–O": 20}}, "lasting_change_in_the_film_eV": 0.16}}}, "doubts": ["Some of these results are doubtful; see the notes after them."], "notes_on_the_results": {"doubts": ["At the lowest site in cell 1, in r²SCAN+rVV10 and PBEsol, an electron lies in the film, away from the guest.", "In cell 2 the guest leaves the film damaged, so a lower way probably exists, which may be a collective one."]}, "run_times": ["further relaxations at one charge, in r²SCAN at the searches' cutoff, in our DFT code, 2 runs (106 atoms): 75 to 78 s each on one H100.", "a stretch of the search for hops, in r²SCAN at the searches' cutoff, in our DFT code, 8 runs (106 atoms): 295 to 1,835 s each on one H100.", "searches for saddles and their ends with a learned potential, and not DFT, 6 runs (106 atoms): 291 to 712 s each on one shared H100.", "saddles from proposed paths, in r²SCAN at the searches' cutoff, in our DFT code, 3 runs (106 atoms): 156 to 223 s each on one H100.", "single points in r²SCAN, with the search for lower states, in our DFT code, 9 runs (105 to 106 atoms): 117 to 799 s each on 8 vCPUs (AMD EPYC 9755).", "single points in r²SCAN, then r²SCAN+rVV10, then PBEsol, with the search for lower states, in our DFT code, 6 runs (106 atoms): 156 to 205 s each on 8 vCPUs (AMD EPYC 9755).", "single points in HSE06, then DD-PBE0, with the search for lower states, in our DFT code, 6 runs (106 atoms): 30 to 35 s each on one H100.", "relaxations of the film with the guest taken out, in r²SCAN at the searches' cutoff, in our DFT code, 3 runs (105 atoms): 226 to 698 s each on 4 vCPUs (AMD EPYC 9755).", "bands that could complete a lower chain, in r²SCAN at the searches' cutoff, in our DFT code, 2 runs (106 atoms): 39 to 74 s each on one H100."]}